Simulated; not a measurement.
{"formula": "Cu5O(PO4)3", "space_group": "P2_1/m", "property": "magnetic ground state among collinear orders", "method": {"name": "r²SCAN", "program": "dft", "known_error": "On oxides and halides that come out as metals without a U in our tests, it told rightly whether a magnet has a net moment or is an antiferromagnet in 25 of 44, and gave moments to 32 of 38 that have no magnetic order. Its competing phases and elements may have used any of our builds. Put on one zero, their energies agreed within 0.13 meV per atom in nine of ten, but about one magnetic run in fifty ended in another state."}, "notes": ["The moments are spins alone, and a site's is that within a sphere whose radius is about 0.4 of its atom's shortest bond.", "A label such as Cu1 counts that element's sites, in the structure's order.", "The polarisation is averaged over about 0.1 eV, and is negative since it favours the spin of the negative moments.", "Without a U, r²SCAN can turn an insulating oxide or halide with moments into a metal.", "r²SCAN can give a metal moments that are too large, or that the real one lacks, and can choose the wrong order."], "caution": "Some of these results are doubtful; see the notes after them.", "values": {"magnetic_order": "ferrimagnetic", "kind_of_order_is_decided_in_this_method": false, "net_moment_μB_per_formula_unit": 0.0, "site_moments_μB": {"Cu1": 0.69, "Cu2": -0.45, "Cu3": 0.68, "Cu4": -0.54, "O2": 0.06, "O3": 0.07, "O5": -0.06, "O6": 0.07, "O7": 0.03}, "spin_polarisation_at_fermi_level_percent": -100, "whole_band_gap_of_the_insulating_spin_eV": 1.11, "list_of_orders": [{"order": "spins opposed in all of the Cu1–Cu4 pairs at 2.94 Å, none of the Cu3–Cu4 pairs at 3.13 Å, none of the Cu2–Cu4 pairs at 3.60 Å and all of the Cu2–Cu3 pairs at 3.78 Å", "energy_meV_per_magnetic_atom": -22}, {"order": "the ground state's order (spins opposed in all of the Cu1–Cu4 pairs at 2.94 Å, all of the Cu3–Cu4 pairs at 3.13 Å, none of the Cu2–Cu4 pairs at 3.60 Å and all of the Cu2–Cu3 pairs at 3.78 Å)", "energy_meV_per_magnetic_atom": -22}, {"order": "spins opposed in all of the Cu1–Cu4 pairs at 2.94 Å, all of the Cu3–Cu4 pairs at 3.13 Å, all of the Cu2–Cu4 pairs at 3.60 Å and all of the Cu2–Cu3 pairs at 3.78 Å", "energy_meV_per_magnetic_atom": -22}, {"order": "parallel spins", "energy_meV_per_magnetic_atom": 0}]}, "structure": {"cell": {"a": 8.064, "b": 6.129, "c": 9.862, "beta": 91.13}, "sites": [["Cu", "2e", 0.068, 0.25, 0.1137], ["Cu", "2e", 0.2743, 0.25, 0.5412], ["Cu", "2e", 0.3515, 0.25, 0.9228], ["Cu", "4f", 0.3573, 0.5019, 0.2189], ["P", "2e", 0.6377, 0.25, 0.5071], ["P", "2e", 0.6554, 0.25, 0.1127], ["P", "2e", 0.9943, 0.25, 0.7759], ["O", "2e", 0.0816, 0.25, 0.6433], ["O", "2e", 0.1147, 0.25, 0.9006], ["O", "2e", 0.3029, 0.25, 0.1192], ["O", "2e", 0.4644, 0.25, 0.4351], ["O", "2e", 0.5998, 0.25, 0.6651], ["O", "2e", 0.5861, 0.25, 0.9643], ["O", "2e", 0.8401, 0.25, 0.1087], ["O", "4f", 0.1187, 0.5444, 0.2115], ["O", "4f", 0.2581, 0.5528, 0.5281], ["O", "4f", 0.4073, 0.5416, 0.8136]], "relaxed_in": "r²SCAN", "starting_structure": "a calculated one from the Materials Project"}, "ground_state": {"method": "r²SCAN", "program": "dft", "energy_above_hull_meV_per_atom": 43}, "notes_on_the_results": {"notes": ["By their coarse meshes of k-points, the list's energies can be several meV off.", "The magnetic order is undecided, since the lowest states are too close to rank with confidence. One of them has a net moment of 0.5 μB per formula unit, and the values are for another. Spins are opposed in all of the Cu1–Cu4 pairs at 2.97 Å and in none of the Cu1–Cu3 pairs at 2.99 Å.", "No state is clearly lower than this one, of those found from 68 collinear starts. The list's distances and energies, per Cu, are from rougher runs with fewer k-points, on the structure relaxed from parallel spins. With the two compared states relaxed and with the full k-points, this state lies 25 meV per Cu below parallel spins. The order that is lowest in the list has no final run to set against this one, so the pattern of the opposed spins is in doubt. The list leaves out further states, from −22 up.", "The ground state's Fermi level lies about 0.3 eV below a gap of about 0.5 eV, with 2 holes between them for every 42 atoms. It is a half-metal, with its gap in the spin of the positive moments."]}}